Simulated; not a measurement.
{"formula": "Al2Mo3O12", "space_group": "P2_1/c", "property": "relaxed structure and ground state", "method": {"name": "LDA", "program": "dft", "in_general": "The crystal is relaxed with density functional theory in a plane-wave PAW code, using LDA, the local density approximation, with spin. DFT starts from a learned potential's guess (PET-MAD or PET-OMat) where that lies near the starting structure, and from the starting structure too where the guess goes far. A few collinear magnetic orders are tried wherever a moment survives, and the relaxation keeps the starting symmetry unless such an order lowers it. All this is at 0 K, for perfectly ordered crystals, without zero-point energy, spin–orbit coupling, a Hubbard U or long-range dispersion forces.", "caveats": ["Its PAW files were made for PBE, and in tests two programs' LDA formation energies typically differed by 0.01 eV per atom, and by 0.02 in oxides."]}, "values": {"volume_Å3_per_atom": 14.48, "density_g_per_cm3": 3.6, "formation_energy_eV_per_atom": -2.552, "band_gap_eV": 3.9, "least_direct_gap_eV": 3.9, "magnetic_order": "none"}, "structure": {"cell": {"a": 15.267, "b": 8.97, "c": 15.216, "beta": 109.12}, "sites": [["Al", "4e", 0.049, 0.0401, 0.1758], ["Al", "4e", 0.185, 0.0267, 0.5662], ["Al", "4e", 0.3178, 0.5363, 0.4367], ["Al", "4e", 0.419, 0.5207, 0.811], ["Mo", "4e", 0.0185, 0.7467, 0.0146], ["Mo", "4e", 0.1355, 0.126, 0.7754], ["Mo", "4e", 0.2147, 0.6293, 0.8626], ["Mo", "4e", 0.2529, 0.1152, 0.1127], ["Mo", "4e", 0.3832, 0.6197, 0.2326], ["Mo", "4e", 0.4887, 0.2478, 0.4945], ["O", "4e", 0.0047, 0.6065, 0.5851], ["O", "4e", 0.0213, 0.6868, 0.4064], ["O", "4e", 0.0477, 0.4973, 0.2799], ["O", "4e", 0.0739, 0.1216, 0.5038], ["O", "4e", 0.0965, 0.1885, 0.2653], ["O", "4e", 0.1215, 0.6505, 0.0699], ["O", "4e", 0.1244, 0.5989, 0.7576], ["O", "4e", 0.144, 0.0767, 0.1239], ["O", "4e", 0.1694, 0.0848, 0.679], ["O", "4e", 0.1961, 0.5309, 0.9542], ["O", "4e", 0.2339, 0.1108, 0.8751], ["O", "4e", 0.2259, 0.6788, 0.3861], ["O", "4e", 0.2497, 0.2046, 0.567], ["O", "4e", 0.277, 0.5152, 0.5383], ["O", "4e", 0.2946, 0.5663, 0.132], ["O", "4e", 0.3194, 0.5704, 0.8507], ["O", "4e", 0.3387, 0.1039, 0.2223], ["O", "4e", 0.3585, 0.5631, 0.3325], ["O", "4e", 0.3919, 0.685, 0.7314], ["O", "4e", 0.41, 0.1059, 0.9853], ["O", "4e", 0.4018, 0.6838, 0.4997], ["O", "4e", 0.4485, 0.1333, 0.3968], ["O", "4e", 0.4865, 0.5352, 0.2323], ["O", "4e", 0.4986, 0.6453, 0.9035]], "relaxed_in": "LDA", "starting_structure": "a measured one from the Crystallography Open Database", "before_relaxation": {"space_group": "P2_1/c", "cell": {"a": 15.425, "b": 9.044, "c": 15.38, "beta": 109}, "sites": [["Al", "4e", 0.05, 0.046, 0.177], ["Al", "4e", 0.179, 0.029, 0.562], ["Al", "4e", 0.313, 0.526, 0.432], ["Al", "4e", 0.42, 0.521, 0.811], ["Mo", "4e", 0.018, 0.745, 0.0154], ["Mo", "4e", 0.1318, 0.122, 0.7738], ["Mo", "4e", 0.2194, 0.626, 0.8663], ["Mo", "4e", 0.2563, 0.111, 0.113], ["Mo", "4e", 0.3805, 0.618, 0.2335], ["Mo", "4e", 0.4888, 0.247, 0.4923], ["O", "4e", 0.0095, 0.608, 0.5897], ["O", "4e", 0.0155, 0.68, 0.4064], ["O", "4e", 0.046, 0.501, 0.2805], ["O", "4e", 0.0737, 0.128, 0.5022], ["O", "4e", 0.0958, 0.19, 0.2648], ["O", "4e", 0.1197, 0.646, 0.0667], ["O", "4e", 0.1236, 0.599, 0.7616], ["O", "4e", 0.1482, 0.069, 0.1282], ["O", "4e", 0.1676, 0.083, 0.6779], ["O", "4e", 0.2013, 0.528, 0.9563], ["O", "4e", 0.2314, 0.105, 0.8707], ["O", "4e", 0.2307, 0.683, 0.3892], ["O", "4e", 0.2506, 0.208, 0.5708], ["O", "4e", 0.2727, 0.515, 0.5369], ["O", "4e", 0.2946, 0.57, 0.1326], ["O", "4e", 0.3225, 0.557, 0.8495], ["O", "4e", 0.3445, 0.098, 0.2175], ["O", "4e", 0.3562, 0.563, 0.3312], ["O", "4e", 0.397, 0.697, 0.7363], ["O", "4e", 0.4036, 0.115, 0.986], ["O", "4e", 0.4073, 0.673, 0.5047], ["O", "4e", 0.4471, 0.139, 0.3917], ["O", "4e", 0.4817, 0.52, 0.2317], ["O", "4e", 0.498, 0.642, 0.9096]]}}, "measured": ["The calculation began from the structure of COD 1530062 (Harrison et al., Journal of Solid State Chemistry, 1988)."], "notes_on_the_results": {"notes": ["Relaxed Al₂Mo₃O₁₂: space group P2_1/c, 136 atoms in the primitive cell, 14.48 Å³ per atom, 3.60 g/cm³", "Neighbours: Al1, Al2, Al3 and Al4 have 6 O at 1.84 to 1.90 Å [AlO₆ octahedron]. Mo1, Mo2, Mo3, Mo4, Mo5 and Mo6 have 4 O at 1.74 to 1.76 Å [MoO₄ tetrahedron]. O1, O2, O3, O4, O5, O6, O7, O8, O9, O10, O11, O12, O13, O14, O15, O16, O17, O18, O19, O20, O21, O22, O23 and O24 have 1 Mo at 1.74 to 1.76 Å and 1 Al at 1.84 to 1.90 Å (Mo–O–Al 132 to 170°). The shortest Al–Mo distance is 3.34 Å.", "Formation energy: −2.552 eV per atom, from fcc Al (space group Fm-3m), bcc Mo (space group Im-3m) and O₂ molecules.", "Magnetism: no moments survive from a start with parallel spins.", "Band gap (LDA): 3.90 eV, direct, at Γ."]}, "run_times": {"this_calculation": ["The learned potential PET-MAD, first guess at the structure, which DFT may not use (136 atoms): 55 s on 4 vCPUs (AMD EPYC).", "LDA single point, 2 runs (136 atoms): 37 s (9 k-points, spin-polarised) and 65 s (24 k-points) on 16 vCPUs.", "LDA relaxation (136 atoms, 9 k-points, 6 steps): 42 s on 16 vCPUs (Intel Xeon).", "LDA single point with band energies, 2 runs (136 atoms, 9 k-points): 50 s (bands at 15 k-points) and 63 s (bands at 27 k-points) on 16 vCPUs (AMD EPYC).", "Together these used 72 vCPU-minutes."]}}